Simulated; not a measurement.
{"step": "N2H4* + F* → NH2NH* + HF*", "face": "ε-TaN(10-11)", "about": "Part of a network of reactions for the thermal atomic layer deposition of TaN on itself. The slab was cut from the crystal at rev-vdW-DF2's lattice (a = 5.210, c = 2.913 Å), and is 9.2 Å thick, with its lowest 58% of atoms held and N outermost. In rev-vdW-DF2 it had the lowest surface energy of 12 endings with the film's own formula, of 4 low-index faces that aren't polar, each in its smallest cell. In rev-vdW-DF2's tests of this slab with Cl, CO and an adatom, a finer k-mesh than the energies' moved an energy of adsorption by up to 0.02 eV (0.7%), a wider cell (where the site was the same) by 0.006 eV (0.3%), and more held layers by 0.03 eV (1.1%), where the percentages are of those energies' mean size. Vibrations are taken on a rigid slab, so by the reduced mass the stretch of a bond to one of its N, other than H's, can be a quarter or more too low. The film is taken to be this form of the crystal, though it may grow in another, or be amorphous.", "method": "Plane-wave PAW DFT in our DFT code. rev-vdW-DF2 made the structures and vibrations, from starts that learned potentials proposed, and r²SCAN+rVV10, optB88-vdW and RPBE are single points on those structures. optB88-vdW is close kin to rev-vdW-DF2, so their agreement shows little, and RPBE has no dispersion, so it binds large fragments too weakly. A star marks what is adsorbed. Each fragment is alone in its cell on a clean face, where a film that grows is crowded and rough. Energies are electronic, with no zero-point energy unless they say so. The slab is Ta48N48, with its lowest 56 atoms held, in a cell of 1.12 nm² by 25 Å, with a dipole correction. Its k-mesh is 2×2 shifted for structures and 3×3 shifted for energies, which are extrapolated from a Gaussian smearing of 0.2 eV. Each energy had a search for lower electronic states. rev-vdW-DF2's also tested for a magnet, and the other methods have spin only where it found one. Wavenumbers are with the slab held still, so by the reduced mass the stretch of a bond to one of its atoms is too low, by up to about half where that atom is much the lighter. Reactants and products are each at their lowest found, and apart, from runs that aren't among those timed here. Atoms count as bonded within 1.22 times the sum of their covalent radii plus 0.1 Å, and hollows of different stacking aren't told apart.", "search": "The learned potential PET-MAD began 18 scans and 40 guesses with the bonds half made, and refined the lowest, which it also tried at 24 other places. Another learned potential climbed from 32 copies of the lowest tops. DFT tried 3 of the lowest paths, and a lower one may exist. Moves between sites and conformers are taken to be faster than the step. One calculator jumped between all these structures, which is the likely cause of any warning on its trajectory's energy.", "known_errors": ["Against 15 barriers of small molecules on Ru, Rh, Ir and NiAl, derived from measurements (three are those of functionals that match molecular beams, one of them RPBE), the mean absolute error was 0.41 eV (46% of the mean size) in rev-vdW-DF2, 0.50 (55%) in r²SCAN+rVV10, 0.35 (39%) in optB88-vdW and 0.16 (18%) in RPBE. On average rev-vdW-DF2 put the 7 from the gas 0.56 eV (77%) too low, the 5 splittings on the surface 0.29 eV (31%) too low and the 3 recombinations 0.28 eV (22%) too high. In rev-vdW-DF2, 29 differences between them of over 0.2 eV (0.87 on average) were 58% off, and 86% had the right sign. So rev-vdW-DF2 missed our pass mark (0.2 eV and 25%, with differences under 50% off and 85% right in sign). RPBE met it. Trends between faces are barely tested. No measured case had a halogen, a precursor or a large ligand, or was on Mo or a silicide.", "A random 162 steps were searched again on PET-MAD alone, about three times as hard and from another seed. In rev-vdW-DF2 its top was over 0.1 eV lower (about 14% of a typical barrier) in 24, and that much higher in 11. Only 10 of the lower ones were converged saddles that lead to the products, and those were at most 0.5 eV lower.", "As a test of the program alone, VASP made r²SCAN+rVV10 single points on the same structures for 1099 steps of smaller fragments without spin. Its barriers differed from our DFT code's by a mean 0.004 eV (0.6% of their mean size), and by at most 0.03."], "outcome": "The top is a saddle that was converged on DFT's forces, with a negative curvature along its mode. DFT relaxations from its two sides gave the structures before and after it. Those could stop at 0.05 eV/Å, so either may be a shelf and no true minimum.", "top_above_the_reactants_eV": {"rev-vdW-DF2": 1.83, "r²SCAN+rVV10": 1.96, "optB88-vdW": 1.85, "RPBE": 1.67, "range": "0.29 eV, 16% of their mean size (0.13 eV without RPBE)"}, "rates": {"about": "By transition-state theory, at kT/h over the highest in free energy of the top and the two sides, with no tunnelling, diffusion or count of equivalent paths. Where two fragments meet, a constant is per site, and is to be multiplied by both coverages. The adsorbate's atoms vibrate harmonically on a rigid slab, with imaginary modes and those under 50 cm⁻¹ raised to that, which understates the entropy of what is loosely bound.", "°C": [200, 300, 400], "forward": {"rev-vdW-DF2_zero_point_change_to_the_top_eV": -0.11, "rev-vdW-DF2_prefactor_over_the_top_at_300_°C_per_s": "1.4e+14", "log10_rate_constant_per_s": {"rev-vdW-DF2": [-4.2, -0.9, 1.4], "r²SCAN+rVV10": [-5.7, -2.1, 0.4], "optB88-vdW": [-4.5, -1.1, 1.2], "RPBE": [-2.5, 0.5, 2.6], "range": [3.2, 2.6, 2.2], "range_without_RPBE": [1.5, 1.2, 1.0]}}}, "in_rev-vdW-DF2": {"apart": {"N2H4*": "N to 1 Ta (×2)", "F*": "F to 1 Ta", "NH2NH*": "N to 2 Ta; N to 1 Ta"}, "along_the_path": {"before": {"eV_against_the_top_on_the_structures_mesh": -1.66, "parting_N1–H3_Å": 1.03, "forming_H3–F7_Å": 3.93, "bonded": "N to 1 Ta (×2); F to 1 Ta"}, "top": {"eV_against_the_top_on_the_structures_mesh": 0.0, "parting_N1–H3_Å": 2.27, "forming_H3–F7_Å": 0.95, "bonded": "N to 1 Ta (×2)"}, "after": {"eV_against_the_top_on_the_structures_mesh": -0.71, "parting_N1–H3_Å": 3.81, "forming_H3–F7_Å": 1.0, "bonded": "N to 2 Ta; N to 1 Ta"}}, "at_the_top": {"bonds_to_the_slab_Å": {"N1–Ta(s)": [2.05], "N4–Ta(s)": [2.41]}, "own_bonds_Å": {"N1–H2": 1.02, "N1–N4": 1.44, "N4–H5": 1.03, "N4–H6": 1.03, "H3–F7": 0.95}, "bader_charge_e": -0.52, "bader_charges_e": {"N1": -0.86, "H2": 0.37, "H3": 0.68, "N4": -0.74, "H5": 0.4, "H6": 0.36, "F7": -0.73}, "work_function_eV": {"clean": 4.28, "with_it": 3.96}, "d_band_centre_of_the_bonded_atoms_when_clean_eV": 0.88, "largest_move_of_a_slab_atom_Å": 0.1, "wavenumbers_cm-1": "285i 41 56 95 148 182 194 311 494 502 559 629 960 1129 1238 1348 1574 3245 3322 3373 3664", "structure_Å": "N1 0.00 0.00 1.28; H2 0.44 0.14 2.20; H3 -1.73 1.40 1.74; N4 -0.93 -1.10 1.32; H5 -1.74 -0.85 1.90; H6 -0.47 -1.92 1.74; F7 -2.26 1.37 2.52; Ta(s) 0.37 1.00 -0.47; Ta(s) -1.85 -1.68 -0.83"}}, "notes": ["HF* has no energy, as it relaxed to F* + H*."], "run_times": ["a search for a fragment's poses with the learned potential PET-MAD (102 atoms): 249 s on 16 vCPUs (AMD EPYC).", "a search for a step's saddles with the learned potential PET-MAD (103 atoms): 2,202 s on 16 vCPUs (AMD EPYC).", "rev-vdW-DF2 search for a saddle and its ends in our DFT code, with the learned potential PET-MAD choosing the steps, 2 runs (103 atoms): 703 to 1,814 s each on 16 vCPUs (AMD EPYC).", "rev-vdW-DF2 relaxation of a slab in our DFT code (96 atoms): 72 s on 16 vCPUs (AMD EPYC).", "rev-vdW-DF2 single point on a slab in our DFT code, with a search for lower electronic states, 3 runs (96 to 103 atoms): 51 to 1,028 s each on 16 vCPUs (AMD EPYC, Intel Xeon).", "r²SCAN+rVV10 single point on a slab in our DFT code, with a search for lower electronic states, 2 runs (96 to 103 atoms): 514 to 836 s each on 16 vCPUs (Intel Xeon).", "optB88-vdW single point on a slab in our DFT code, with a search for lower electronic states, 2 runs (96 to 103 atoms): 78 to 155 s each on 16 vCPUs (AMD EPYC).", "RPBE single point on a slab in our DFT code, with a search for lower electronic states, 2 runs (96 to 103 atoms): 153 to 169 s each on 16 vCPUs (Intel Xeon).", "searches for saddles and their ends with a learned potential, and not DFT (103 atoms): 36 s on one shared H100.", "rev-vdW-DF2 force constants of an adsorbate by finite differences in our DFT code, 2 runs (103 atoms): 544 to 711 s each on 16 vCPUs (AMD EPYC)."]}